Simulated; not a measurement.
{"formula": "BiCdO2Cl", "space_group": "P2_1/m", "property": "dielectric response", "method": {"name": "r²SCAN perturbation theory for the field, and r²SCAN+rVV10 finite displacements for the vibrations, at 0 K", "program": "dft", "known_error": "In our tests of r²SCAN on salts of Pb or Bi, without spin–orbit coupling, the static permittivity was typically 17% from the measured one and up to 68% (12 crystals), and no electronic permittivity under 10 was compared with a measurement."}, "notes": ["The indices and the reflectance, at normal incidence, hold well below the gap and above the vibrations, and the polarisability is by Clausius and Mossotti's relation. A single permittivity is a mean over directions, and the single index and the reflectance follow from the mean electronic permittivity. The principal indices are listed lowest first, and the birefringence is their spread.", "Tensors have x along a and y in the plane of a and b, and a Born tensor is that of the atom at its site's listed position, with a row for each direction of the field. An element's sites are numbered in the structure's order.", "The listed frequencies are harmonic, at Γ and transverse, with each degenerate set given once. Stability away from Γ wasn't calculated.", "The remaining notes are on the crystal's structure and ground state.", "Without spin–orbit coupling, a wide gap in r²SCAN+rVV10 of an oxide of Bi is typically within about 10% of the measured edge of absorption."], "values": {"static_permittivity": 14.7, "electronic_permittivity": 4.46, "ionic_permittivity": 10.3, "refractive_index": 2.11, "principal_refractive_indices": [2.034, 2.147, 2.151], "birefringence": 0.117, "reflectance_below_the_gap": 0.128, "electronic_polarisability_Å3_per_formula_unit": 11.8, "static_permittivity_tensor": [[8.32, 0, -0.04], [0, 19.9, 0], [-0.04, 0, 16.1]], "electronic_permittivity_tensor": [[4.23, 0, -0.19], [0, 4.61, 0], [-0.19, 0, 4.53]], "born_charges_e": [{"site": "Bi", "mean": 3.86, "tensor": [[2.94, 0, -0.44], [0, 4.77, 0], [-0.49, 0, 3.86]]}, {"site": "Cd", "mean": 2.5, "tensor": [[2.45, 0, -0.11], [0, 2.41, 0], [-0.13, 0, 2.62]]}, {"site": "O1", "mean": -2.56, "tensor": [[-1.98, 0, 0.56], [0, -3.87, 0], [0.98, 0, -1.84]]}, {"site": "O2", "mean": -2.26, "tensor": [[-1.57, 0, -0.23], [0, -2.11, 0], [-0.46, 0, -3.09]]}, {"site": "Cl", "mean": -1.53, "tensor": [[-1.84, 0, 0.22], [0, -1.21, 0], [0.1, 0, -1.56]]}], "infrared_active_frequencies_cm-1": [73, 76, 88, 91, 144, 216, 258, 310, 376, 425, 438, 531], "permittivity_that_each_adds": [2.29, 0.1, 0.35, 2.6, 0.18, 0.77, 0.56, 2.44, 0.13, 0.01, 0.65, 0.21], "other_optical_frequencies_cm-1": [72, 78, 100, 106, 113, 127, 156, 162, 216, 265, 325, 430, 487, 540, 571], "highest_polar_longitudinal_frequency_cm-1": 580}, "structure": {"cell": {"a": 6.035, "b": 4.132, "c": 7.586, "beta": 101.66}, "sites": [["Bi", "2e", 0.193, 0.25, 0.406], ["Cd", "2e", 0.1616, 0.25, 0.9083], ["O", "2e", 0.956, 0.25, 0.5921], ["O", "2e", 0.9876, 0.25, 0.1467], ["Cl", "2e", 0.5448, 0.25, 0.8171]], "relaxed_in": "r²SCAN+rVV10", "starting_structure": "a measured one from the Crystallography Open Database"}, "ground_state": {"method": "r²SCAN+rVV10", "program": "dft", "energy_above_hull_meV_per_atom": 0, "magnetic_order": "none"}, "notes_on_the_results": {"notes": ["Of the 10.3 that the ions add to the mean permittivity, 2.60 comes from the vibration at 91 cm⁻¹ (kinetic energy 80% Cl and 16% Cd), 2.44 from that at 310 cm⁻¹ (92% O) and 2.29 from that at 73 cm⁻¹ (89% Cl). The polar vibrations' mean frequency, weighted by what each adds and taken over inverse squares, is 109 cm⁻¹.", "The lowest optical vibration's kinetic energy is 50% Cd and 41% Bi, and the highest one's 96% O.", "The structure's symmetry forbids piezoelectricity."]}, "run_times": {"this_property": ["r²SCAN+rVV10 finite-difference Γ-point phonons with their ground state (10 atoms, 48 k-points): 68 s on 16 vCPUs (Intel Xeon).", "r²SCAN DFPT permittivity and Born charges with their ground state (10 atoms, 48 k-points, further k-points of its own for the field's response): 30 s on 16 vCPUs (Intel Xeon).", "Together these used 26 vCPU-minutes."]}}